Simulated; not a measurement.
{"formula": "NaBa4Sb3O12", "space_group": "Im-3m", "property": "point defect", "of": {"defect": "Na on Ba's site"}, "method": {"name": "r²SCAN supercell at one k-point, searched from several starting structures in PBEsol, relaxed in VASP, given its energies by single points in our DFT code, corrected for its size, and set against HSE06's band edges", "program": "VASP 6.6.1 for the supercells' structures, with our DFT code for their energies, our DFT code for the band edges and the permittivity, and pydefect 0.10.1 for the correction", "known_error": "This sort of defect wasn't checked systematically, but donors' levels deeper than 0.1 eV were 0.4 eV from measured ones on average, and anion vacancies' 0.6 eV, and localised holes were up to 0.8 eV too deep; formation energies were 0.5 eV off for Schottky and Frenkel pairs, nearly all in halides, and a like calculation of neutral oxygen vacancies was 0.8 eV off. All those tests but the oxygen vacancies' had VASP's energies for the supercells, and not our DFT code's. The cells weren't relaxed again in our DFT code, which would usually change the energies only slightly. A capture's relaxation and emission peak are more sensitive to that."}, "notes": ["Charges from +1 to −1 were calculated, in a supercell of 80 atoms whose images lie 11.7 Å apart. There, at one mean-value k-point, away from Γ, VASP relaxed eleven defect structures with PBEsol, and then, with r²SCAN, the best at each charge that the defect held. A relaxation stops, often at its first step in the second functional, once it is predicted to gain under 4 meV more in the first or 8 meV in the second, and that gain is counted. One that runs out of steps may have up to 50 meV left. The size correction (after Kumagai and Oba) uses a static permittivity of 23.", "The remaining notes are on the crystal's structure and ground state.", "The gap in r²SCAN is typically 20 to 30% too narrow, by our tests."], "caution": "Some of these results are doubtful; see the notes after them.", "values": {"host_band_gap_eV": 3.58, "stable_charges": [0, -1], "further_charges_may_be_stable": true, "transition_levels": [{"charges": "0/-1", "above_valence_band_eV": 0.81, "below_conduction_band_eV": 2.77, "kind": "hole localised at the defect"}], "formation_energy_with_fermi_level_at_valence_band_top_eV": {"+1": null, "0": 2.41, "-1": 3.23}, "formation_energy_with_fermi_level_in_mid_gap_eV": 1.43, "growth_for_these_energies": {"favours_the_defect": "most", "chemical_potentials_from_elements_at_0_K_eV": {"Na": -2.29, "Ba": -5.46}, "in_equilibrium_with": ["O₂ gas at 1000 K and 1 bar", "solid NaSbO₃ from the Materials Project", "solid Na₃SbO₄ from the Materials Project"]}, "opposite_growth": {"chemical_potentials_from_elements_at_0_K_eV": {"Na": -2.79, "Ba": -4.0}, "in_equilibrium_with": ["solid BaSb₂O₆ from the Materials Project", "solid Ba₄Sb₂O₉ (structure by analogy)", "solid Ba₂Sb₂O₅ from the Materials Project"], "adds_to_formation_energy_eV": 1.95}, "unpaired_electrons": {"0": 1, "-1": 0}, "capture_of_a_carrier": {"charge_before": 0, "captures": "electron", "zero_phonon_line_eV": 2.77, "relaxation_energy_eV": 0.98, "mean_phonon_energy_meV": 56, "huang_rhys_factor": 17.3, "classical_barrier_to_nonradiative_capture_eV": 0.82, "emission_peak_if_radiative_eV": 1.79, "emission_width_at_300_K_eV": 0.62}}, "structure": {"cell": {"a": 8.3}, "sites": [["Na", "2a", 0, 0, 0], ["Ba", "8c", 0.25, 0.25, 0.25], ["Sb", "6b", 0, 0.5, 0.5], ["O", "12d", 0.25, 0, 0.5], ["O", "12e", 0.2724, 0, 0]], "relaxed_in": "r²SCAN", "starting_structure": "a measured one from the Crystallography Open Database"}, "ground_state": {"method": "r²SCAN", "program": "our DFT code", "energy_above_hull_meV_per_atom": 0, "magnetic_order": "none"}, "notes_on_the_results": {"notes": ["Aligned by the mean electrostatic potential, HSE06's valence-band top lies 0.83 eV below r²SCAN's, and its conduction-band bottom 0.29 eV above r²SCAN's, whose gap is 2.46 eV with the supercell's settings. These values leave out spin–orbit coupling, which hardly changes the ground state's gap. Unless it is said below, a deep level stays put while those edges move, so its depth changes by that edge's shift.", "The formation energies and levels are from single points in our DFT code with r²SCAN, at the same k-point, on the structures that VASP relaxed: the perfect cell's and the defect's at charges of +1 and −1, and also as the trapped hole distorts it. The elements' energies are our DFT code's too, as the chemical potentials are. The structures, the spins, the orbitals that decide which states count and the relaxation that follows a capture are VASP's. So are r²SCAN's own gap and band edges above, and the energy by which the perfect crystal traps a carrier, which therefore compares only roughly with the energies here.", "At the level (0/−1) the hole is localised on a single O (one with 3 Ba, 1 Na and 1 Sb neighbours). Its energy is taken from the orbital that it empties, in the distorted cell with that orbital filled, since r²SCAN would spread it out, and moves with the valence-band top from r²SCAN to HSE06. It isn't known whether the defect can turn positive, since no starting structure put a second hole into the first one's distortion.", "At a charge of −1, it has 9 O at 2.52 to 3.06 Å and 1 Na at 3.06 Å, where Ba had 12 O at 2.94 Å (of which 3 O are now 3.49 Å away), and lies 0.5 Å off the site. At a charge of 0 the defect has the localised hole. 74% of its orbital is on one O. The O's bond to Sb, of 1.88 Å, lengthens by 0.08 Å, its bond to Na, of 2.23 Å, lengthens by 0.05 Å, and its 3 bonds to Ba, of 2.84 to 2.91 Å, lengthen by between 0.07 and 0.19 Å.", "At a charge of +1 it or the atoms near it can rearrange, but the best such structure that was found didn't come out stable: it has 9 O at 2.37 to 3.13 Å, where Ba had 12 O at 2.94 Å (of which 3 O are now 3.28 to 3.38 Å away), and lies 0.4 Å off the site, and one O atom has moved 1.6 Å off its site, and two O have formed a bond of 1.53 Å.", "At a charge of 0 the defect can capture an electron from the conduction-band bottom, which frees 2.77 eV. The atoms then move, by 2.4 amu^½ Å in mass-weighted distance, and give 0.98 eV to phonons, so the emission peaks at 1.79 eV. Of that relaxation, 0.35 eV is the correction for the cell's size, mostly for the ions' polarisation beyond it. The motion and its forces are only those within the cell. By the forces that set off that motion, the phonons' mean energy is 56 meV, and so the Huang–Rhys factor is 17. That makes the band 0.55 eV wide at half its height in the cold, and 0.62 eV at 300 K. The two states' parabolas cross 0.82 eV up, which is the classical barrier to capture without light. Any error in HSE06's gap passes into these energies. Stiff modes rule the phonons' mean energy, so the Huang–Rhys factor is a lower bound. In our tests in GaN, this method's emission peaks were 0.15 to 0.9 eV too low.", "By this method a hole also traps itself in the perfect crystal, by 0.47 eV, so no more than the rest of its depth binds it to the defect.", "O₂ is taken as no richer than at 1000 K and 1 bar, and all else is at 0 K. With the Fermi level less than 0.36 eV below the conduction-band bottom its energy is below zero, so it would form until it had pushed the Fermi level back.", "Only the nearest neighbours are listed, so longer bonds may be left out. HSE06 often makes so wide a gap too narrow, by a few tenths of an eV or, in the widest, by over 2 eV, so levels may lie further from one edge or both than is given, and one just inside the true gap may be missed. The edges' error also passes into the formation energies of charged states, and of those with a shallow or localised carrier.", "With two or more holes, this defect may have a lower structure than the search found, since two O atoms can then bond, and not every pair was tried. So the values that this is likeliest to change aren't given, and the others are for the structures that were found."]}, "run_times": {"this_property": ["Our DFT code, r²SCAN single point (20 atoms, 32 k-points): 13 s on 4 vCPUs (Intel Xeon).", "Our DFT code, HSE06 single point (20 atoms, 32 k-points): 36 s on 16 vCPUs (Intel Xeon).", "Our DFT code, r²SCAN single point with band energies (20 atoms, 4×4×4 k-mesh, bands at 4 k-points): 13 s on 4 vCPUs (Intel Xeon).", "Our DFT code, r²SCAN DFPT Γ-point phonons, permittivity and Born charges with their ground state (20 atoms, 4×4×4 k-mesh, further k-points of its own for the field's response): 60 s on 16 vCPUs (Intel Xeon).", "pydefect, finite-size charge corrections, 23 runs: 2 to 3 s each on 4 vCPUs, summing to 50 s.", "Our DFT code, r²SCAN single point, 4 runs (80 atoms, 1 k-point): from 23 s to 61 s (charged cell) on 4 vCPUs (Intel Xeon), summing to 3.3 min.", "Our DFT code, r²SCAN single point with band energies (20 atoms, 4×4×4 k-mesh, bands at 14 k-points): 11 s on 4 vCPUs (Intel Xeon).", "Its runs, timed or not, include those on the perfect crystal, and any on an element, but not those behind its hull of competing phases."]}}